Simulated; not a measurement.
{"formula": "SrMgNi2In4", "space_group": "Amm2", "property": "relaxed structure and formation energy", "method": {"name": "r²SCAN", "program": "dft", "known_error": "On alloys and other crystals with few anions or none in our tests, it missed measured formation enthalpies by 0.05 eV per atom and volumes by 1.5% on average. Its competing phases and elements may have used any of our builds. Put on one zero, their energies agreed within 0.13 meV per atom in nine of ten, but about one magnetic run in fifty ended in another state."}, "notes": ["A learned potential took the relaxation's first steps, and DFT finished it. No distortion of lower symmetry was looked for, except any that an order of spins or orbitals brings, so the crystal may be unstable against one.", "The hull is built from a list of measured and predicted phases of these elements, in the same method. Most of those were relaxed by a learned potential and then loosely by DFT, which in a few left the potential's cell as it was.", "In our tests the cohesive energies of 22 transition metals missed by 0.4 eV per atom on average, and a compound carries its elements' errors in proportion.", "The states at the Fermi level are averaged over about 0.1 eV.", "A label such as Ni1 counts that element's sites, in the structure's order.", "Our list of phases has no other structure of this formula, so none was compared."], "structure": {"cell": {"a": 7.612, "b": 4.341, "c": 10.202}, "sites": [["Sr", "2a", 0, 0, 0], ["Mg", "2b", 0.5, 0, 0.1183], ["Ni", "2a", 0, 0, 0.2808], ["Ni", "2b", 0.5, 0, 0.8483], ["In", "4c", 0.2094, 0, 0.708], ["In", "4c", 0.3101, 0, 0.4079]], "relaxed_in": "r²SCAN", "before_relaxation": {"source": "a calculated one from the Open Quantum Materials Database", "space_group": "Amm2", "cell": {"a": 7.748, "b": 4.359, "c": 10.281}, "sites": [["Sr", "2a", 0, 0, 0], ["Mg", "2b", 0.5, 0, 0.1173], ["Ni", "2a", 0, 0, 0.2829], ["Ni", "2b", 0.5, 0, 0.8457], ["In", "4c", 0.209, 0, 0.7072], ["In", "4c", 0.3091, 0, 0.409]]}}, "values": {"formation_energy_eV_per_atom": -0.277, "energy_above_hull_meV_per_atom": 93, "cohesive_energy_eV_per_atom": 3.08, "band_gap_eV": 0.0, "states_at_fermi_level_per_eV_per_atom": 0.39, "unenhanced_sommerfeld_coefficient_mJ_per_K2_per_mol_of_atoms": 0.91, "density_g_per_cm3": 6.78, "volume_Å3_per_atom": 21.07, "magnetic_order": "none", "dimensions_of_bonding": 3, "is_polar": true, "nearest_neighbours_Å": {"Ni–In": 2.64, "Mg–Ni": 2.75, "Sr–Ni": 2.86}, "neighbours": {"Sr": "3 Ni (1 at 2.86 and 2 at 3.12 Å) and 10 In (4 at 3.34, 2 at 3.38 and 4 at 3.43 Å)", "Mg": "3 Ni (1 at 2.75 and 2 at 3.20 Å) and 10 In (4 at 3.23, 2 at 3.29 and 4 at 3.38 Å)", "Ni1": "6 In (2 at 2.69 and 4 at 2.79 Å) and 3 Sr (1 at 2.86 and 2 at 3.12 Å)", "Ni2": "6 In (2 at 2.64 and 4 at 2.68 Å) and 3 Mg (1 at 2.75 and 2 at 3.20 Å)", "In1": "3 Ni (1 at 2.64 and 2 at 2.79 Å), 4 In (2 at 3.08, 1 at 3.16 and 1 at 3.19 Å), 2 Mg at 3.23 Å and 3 Sr (1 at 3.38 and 2 at 3.43 Å)", "In2": "3 Ni (2 at 2.68 and 1 at 2.69 Å), 4 In (1 at 2.89, 2 at 3.08 and 1 at 3.16 Å), 3 Mg (1 at 3.29 and 2 at 3.38 Å) and 2 Sr at 3.34 Å"}, "shortest_distances_of_other_pairs_Å": {"Sr–Mg": 3.99}, "lowest_mixture_of_other_formulas": [{"formula": "SrIn2", "space_group": "P6_3/mmc", "share_of_atoms": 0.375, "formation_energy_eV_per_atom": -0.621, "structure_is_from": "the Materials Project"}, {"formula": "MgNiIn", "space_group": "Fddd", "share_of_atoms": 0.375, "formation_energy_eV_per_atom": -0.218, "structure_is_from": "Alexandria"}, {"formula": "NiIn", "space_group": "P6/mmm", "share_of_atoms": 0.25, "formation_energy_eV_per_atom": -0.222, "structure_is_from": "the Materials Project"}], "energy_above_that_mixture_meV_per_atom": 93}, "notes_on_the_results": {"notes": ["The formation energy is relative to fcc Sr (ferromagnetic in r²SCAN, unlike the real metal; the moments lower that metal by about 8 meV per Sr atom), hcp Mg, ferromagnetic fcc Ni and tetragonal In.", "No lower state came from starting with parallel or opposed spins."]}, "run_times": {"relaxation_and_ground_state": ["The learned potential PET-OMat, first guess at the structure, which DFT may not use (8 atoms): 9 s on 4 vCPUs (AMD EPYC).", "r²SCAN single point, 8 runs (8 atoms): from 10 s (240 k-points, light settings) to 32 s (540 k-points) on 4 vCPUs (AMD EPYC), summing to 2.8 min.", "r²SCAN single point, 4 runs (16 atoms, spin-polarised, light settings): from 13 s (120 k-points) to 19 s (128 k-points) on 16 vCPUs (AMD EPYC), summing to 65 s.", "r²SCAN relaxation, 2 runs (8 atoms, 4 steps): 11 s (240 k-points) and 17 s (540 k-points) on 16 vCPUs (AMD EPYC).", "r²SCAN single point with band energies (8 atoms, 288 k-points, bands at 244 k-points): 18 s on 16 vCPUs (AMD EPYC).", "Together these used 41 vCPU-minutes."]}}